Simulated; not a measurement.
{"material": "amorphous SiO₂/largely crystalline HfO₂ with an oxide layer of 75% Ta and 25% In", "family": "dipole layers between amorphous silica and largely crystalline hafnia", "design": {"dopant": "In", "codopant": "Ta", "share": 75}, "added_cations_1e14_per_cm2": {"In": 1.81, "Ta": 5.44}, "method": "Learned potentials made this structure. NEP89 quenched the two films, and PET-MAD relaxed them, and then, with every mass set to 25 u, melted the middle of the stack at 5000 K, held it at 3200 K for 4.5 ps, cooled it to 1400 K in 9 ps and then to 100 K, and relaxed it. r²SCAN at 500 eV (PAW, Γ point, dipole correction) then relaxed it for up to 12 steps, towards 0.12 eV/Å. Atoms tagged 0 stayed where the potentials put them, and those tagged 2 moved as one body. The undoped stacks' and crystalline oxides' values were calculated beforehand in the DFT code, with the same PAW files. A threshold shift is the vacuum step of a blank, which is the same stack with a layer of HfO₂, less this stack's.", "check_against_measurements": "This method missed its check: for six elements, differences between mean shifts were 0.32 V off, where 0.25 was allowed and predicting no change gives 0.44. That supports a large change's direction, and not its size. The other quantities are unchecked. No measured shift was compared for In.", "limits": "There is no silicon channel, gate metal or fixed charge, and the layer was put at the interface by hand. The potentials have no explicit long-range electrostatics. PET-MAD's energies favour large dipoles more than r²SCAN's do, so it probably exaggerates differences between layers. The slab's free faces can set its gap. The melt's height is fixed by an assumed volume for each oxide, which the added thickness mostly repeats.", "note": "This is one small glass. Its step scatters from glass to glass by 0.6 to 1.2 V, depending on the layer, so only the mean of many is a prediction. A state's shares are as the DFT code divides it among the atoms, and another division would give other shares.", "zero_of_the_shifts": "The blank only adds HfO₂ to HfO₂, which should shift nothing, yet its vacuum step lies 0.26 ± 0.05 V from that of the stack with no layer, for an unknown cause. So the zero of these shifts is unsure by about that much, and those from the blank were mostly more negative than the measured ones. This layer's mean shift is negative from the blank and positive from the stack with no layer, so the calculation doesn't show which way it moves a threshold.", "threshold_shift_of_all_cells_V": {"mean": -0.148, "standard_error": 0.063, "cells": 125, "mean_from_the_stack_with_no_layer": 0.108}, "r2SCAN": {"vacuum_step_hafnia_less_silica_eV": -1.27, "slab_gap_eV": 3.325, "highest_filled_state_shares": {"Si": 0.0, "O": 0.94, "Hf": 0.05, "In": 0.0, "Ta": 0.01}, "lowest_empty_state_shares": {"Si": 0.01, "O": 0.36, "Hf": 0.07, "In": 0.07, "Ta": 0.5}, "threshold_shift_V": -1.035, "largest_force_left_eV_per_angstrom": 0.116, "dopants": {"In": {"effective_coordination_number": 4.89, "oxygen_bond_angstrom": 2.122, "share_of_its_oxygens_on_Si": 0.22, "share_of_its_oxygens_on_Hf": 0.56}, "Ta": {"effective_coordination_number": 4.82, "oxygen_bond_angstrom": 1.93, "share_of_its_oxygens_on_Si": 0.26, "share_of_its_oxygens_on_Hf": 0.59}}, "Si_O_Si_bridges": 43, "oxygens_on_one_Si": 10, "O_O_bonds": 0}, "structure_from_the_learned_potentials": {"cell_angstrom": [10.5, 10.5, 30.0], "elements": "Si O Si Si Si O O Si O O Si O O O O O Si O Si O O O O Si O Si Si O O O O Si O O O Si Si Si O O O Si Si Si Si O Si O O O O O O Si O O Si O O O O O O O O O Si O O Si O O Hf Hf O O O O Hf O Hf O O O O O O O Hf O O O O Hf Hf O O O Hf Hf O O Hf Hf O O O Hf O O O O O O O Hf Hf O Hf O O O O O O O O Hf O Hf O Hf Hf O O Hf O Hf O Hf O Hf Hf O In Ta O Ta O O O O O O O O O O Ta O O O O Ta O O In O Ta Ta", "tags": "00010100000110000111010101100011010000111011011010101100001101001110101121222121112211121121222212212221221122112221221111221112121121122122111111111111111111111111111111", "positions_angstrom": [[4.517, 4.554, 6.348], [3.075, 4.313, 7.042], [4.161, 9.939, 6.366], [8.814, 0.675, 12.697], [8.043, 7.101, 6.431], [4.585, 0.557, 10.27], [4.951, 3.144, 5.692], [3.866, 0.668, 8.846], [1.1, 3.578, 8.708], [8.564, 9.489, 8.797], [5.426, 1.963, 6.709], [8.469, 2.258, 12.783], [10.4, 0.383, 12.93], [9.339, 2.092, 8.437], [1.422, 2.11, 6.601], [8.844, 5.83, 5.835], [1.598, 0.598, 7.182], [7.975, 10.311, 13.809], [4.868, 1.922, 11.091], [5.398, 9.467, 14.556], [9.036, 8.365, 6.493], [5.839, 3.042, 10.379], [6.899, 2.22, 7.274], [8.284, 3.853, 12.829], [2.257, 0.732, 8.66], [5.897, 4.588, 10.896], [9.03, 9.462, 10.326], [7.51, 6.721, 7.929], [4.508, 1.939, 8.063], [8.569, 0.456, 6.54], [0.627, 8.299, 12.757], [10.346, 7.865, 11.408], [5.689, 4.797, 7.455], [3.265, 3.368, 13.514], [2.621, 10.382, 6.146], [6.006, 6.187, 8.228], [9.541, 4.578, 6.55], [8.461, 1.982, 7.055], [2.331, 7.614, 18.757], [5.931, 5.784, 9.799], [0.154, 9.074, 10.321], [9.264, 9.726, 7.33], [3.203, 3.909, 12.001], [10.406, 9.751, 15.996], [1.624, 3.633, 7.155], [3.38, 2.634, 11.039], [1.072, 9.796, 13.287], [5.227, 0.574, 5.894], [7.268, 4.609, 11.795], [0.638, 4.596, 6.291], [1.754, 4.577, 11.808], [5.017, 7.252, 7.507], [8.712, 8.157, 11.311], [2.126, 8.189, 17.22], [9.304, 4.631, 8.184], [4.519, 5.859, 5.357], [5.155, 7.275, 5.88], [0.322, 10.137, 7.374], [2.016, 4.178, 15.785], [5.374, 1.543, 12.551], [6.736, 7.377, 5.496], [8.949, 0.27, 18.602], [4.384, 8.617, 5.459], [4.37, 9.854, 8.005], [0.108, 6.328, 11.029], [9.94, 3.718, 10.638], [0.184, 4.821, 11.597], [8.979, 3.137, 6.033], [0.643, 9.096, 17.349], [10.008, 3.449, 9.069], [4.518, 4.868, 11.759], [7.098, 7.291, 14.459], [3.67, 2.987, 23.122], [2.029, 6.478, 20.461], [8.914, 1.576, 22.637], [3.672, 1.614, 24.597], [1.923, 4.104, 22.82], [2.926, 2.185, 18.764], [0.172, 2.99, 23.118], [5.258, 0.234, 18.611], [5.425, 1.395, 20.55], [7.199, 5.491, 16.778], [5.419, 1.576, 22.636], [3.668, 6.874, 24.568], [0.386, 1.972, 18.647], [0.149, 8.112, 20.761], [0.1, 5.604, 20.685], [1.926, 9.361, 22.808], [5.46, 6.675, 20.485], [6.923, 0.069, 16.606], [7.171, 4.435, 24.641], [9.948, 0.805, 16.126], [3.667, 4.432, 24.643], [0.174, 8.244, 23.089], [5.419, 5.582, 24.206], [8.919, 4.102, 22.826], [7.573, 4.189, 14.267], [3.677, 9.67, 24.627], [8.924, 0.32, 24.214], [8.756, 6.701, 20.513], [5.419, 4.102, 22.831], [0.173, 4.435, 24.635], [7.174, 8.241, 23.093], [3.82, 3.935, 19.199], [0.17, 6.874, 24.56], [5.416, 6.829, 22.614], [3.714, 2.804, 20.999], [0.052, 4.123, 19.331], [5.428, 9.359, 22.811], [1.923, 6.834, 22.61], [3.731, 0.242, 20.708], [3.709, 5.449, 20.711], [7.168, 1.616, 24.598], [0.175, 9.672, 24.627], [0.173, 1.616, 24.588], [8.677, 1.473, 20.565], [3.675, 8.242, 23.09], [7.168, 6.875, 24.569], [7.034, 4.35, 18.672], [3.323, 9.234, 17.186], [4.3, 1.77, 15.401], [7.107, 2.607, 21.14], [8.915, 6.831, 22.611], [7.178, 9.671, 24.632], [8.703, 3.032, 19.237], [5.516, 8.242, 19.141], [0.333, 2.862, 20.948], [1.922, 5.582, 24.199], [8.742, 5.549, 18.728], [7.168, 2.988, 23.124], [7.123, 0.167, 20.356], [6.987, 9.55, 18.504], [8.92, 5.582, 24.201], [4.504, 3.682, 17.072], [7.198, 7.898, 21.025], [5.426, 0.32, 24.215], [1.927, 1.578, 22.635], [8.72, 6.99, 17.135], [8.923, 9.359, 22.809], [1.926, 0.32, 24.213], [3.614, 7.976, 20.918], [1.996, 1.474, 20.336], [3.753, 9.305, 19.248], [0.189, 6.466, 17.836], [4.187, 0.428, 13.768], [6.646, 5.606, 15.017], [7.564, 2.693, 17.114], [3.724, 3.663, 15.347], [4.846, 5.18, 14.83], [7.031, 8.145, 16.935], [8.832, 8.219, 18.894], [5.684, 2.792, 19.087], [5.328, 5.417, 18.819], [10.216, 3.842, 17.099], [9.733, 4.615, 12.9], [1.987, 7.01, 16.111], [9.147, 8.767, 15.824], [8.516, 0.265, 11.14], [10.454, 9.51, 19.462], [1.944, 4.804, 18.982], [7.145, 5.393, 20.547], [10.32, 0.225, 20.833], [2.525, 10.268, 12.858], [7.089, 9.259, 15.18], [1.745, 10.094, 19.382], [9.687, 6.074, 15.498], [5.591, 1.723, 17.11], [1.072, 9.643, 14.913], [9.418, 2.08, 17.448], [0.706, 5.526, 16.356]]}, "structure_after_r2SCAN": {"cell_angstrom": [10.5, 10.5, 30.0], "elements": "Si O Si Si Si O O Si O O Si O O O O O Si O Si O O O O Si O Si Si O O O O Si O O O Si Si Si O O O Si Si Si Si O Si O O O O O O Si O O Si O O O O O O O O O Si O O Si O O Hf Hf O O O O Hf O Hf O O O O O O O Hf O O O O Hf Hf O O O Hf Hf O O Hf Hf O O O Hf O O O O O O O Hf Hf O Hf O O O O O O O O Hf O Hf O Hf Hf O O Hf O Hf O Hf O Hf Hf O In Ta O Ta O O O O O O O O O O Ta O O O O Ta O O In O Ta Ta", "tags": "00010100000110000111010101100011010000111011011010101100001101001110101121222121112211121121222212212221221122112221221111221112121121122122111111111111111111111111111111", "positions_angstrom": [[4.517, 4.554, 6.348], [3.075, 4.313, 7.042], [4.161, 9.939, 6.366], [8.481, 0.848, 12.782], [8.043, 7.101, 6.431], [4.447, 0.656, 10.331], [4.951, 3.144, 5.692], [3.866, 0.668, 8.846], [1.1, 3.578, 8.708], [8.564, 9.489, 8.797], [5.426, 1.963, 6.709], [8.143, 2.442, 12.853], [10.062, 0.602, 13.071], [9.339, 2.092, 8.437], [1.422, 2.11, 6.601], [8.844, 5.83, 5.835], [1.598, 0.598, 7.182], [7.631, 10.568, 13.954], [4.65, 2.0, 11.212], [5.041, 9.906, 14.87], [9.036, 8.365, 6.493], [5.606, 3.124, 10.486], [6.899, 2.22, 7.274], [8.034, 4.045, 12.937], [2.257, 0.732, 8.66], [5.688, 4.683, 10.948], [8.89, 9.588, 10.386], [7.51, 6.721, 7.929], [4.508, 1.939, 8.063], [8.569, 0.456, 6.54], [0.368, 8.548, 12.979], [10.187, 8.054, 11.589], [5.689, 4.797, 7.455], [3.121, 3.617, 13.694], [2.621, 10.382, 6.146], [6.006, 6.187, 8.228], [9.541, 4.578, 6.55], [8.461, 1.982, 7.055], [1.936, 8.131, 19.079], [5.823, 5.823, 9.797], [0.021, 9.268, 10.51], [9.264, 9.726, 7.33], [3.02, 4.037, 12.14], [10.066, 10.211, 16.274], [1.624, 3.633, 7.155], [3.164, 2.703, 11.249], [0.746, 10.07, 13.516], [5.227, 0.574, 5.894], [7.032, 4.755, 11.873], [0.638, 4.596, 6.291], [1.569, 4.688, 11.933], [5.017, 7.252, 7.507], [8.555, 8.288, 11.371], [1.768, 8.664, 17.524], [9.304, 4.631, 8.184], [4.519, 5.859, 5.357], [5.155, 7.275, 5.88], [0.322, 10.137, 7.374], [1.711, 4.762, 15.812], [5.148, 1.636, 12.68], [6.736, 7.377, 5.496], [8.618, 0.8, 18.887], [4.384, 8.617, 5.459], [4.37, 9.854, 8.005], [-0.001, 6.517, 11.219], [9.889, 3.848, 10.615], [0.015, 4.955, 11.651], [8.979, 3.137, 6.033], [0.298, 9.578, 17.637], [10.008, 3.449, 9.069], [4.298, 5.003, 11.771], [6.807, 7.7, 14.771], [3.303, 3.565, 23.426], [1.67, 7.01, 20.79], [8.546, 2.154, 22.941], [3.305, 2.193, 24.9], [1.556, 4.683, 23.124], [2.543, 2.711, 19.086], [-0.196, 3.568, 23.421], [4.904, 0.747, 18.893], [5.068, 1.941, 20.853], [6.907, 5.896, 17.01], [5.052, 2.154, 22.94], [3.301, 7.452, 24.871], [0.021, 2.521, 18.954], [-0.227, 8.681, 21.083], [-0.273, 6.165, 20.971], [1.558, 9.939, 23.112], [5.093, 7.207, 20.786], [6.589, 0.52, 16.87], [6.804, 5.013, 24.944], [9.662, 1.278, 16.425], [3.3, 5.01, 24.946], [-0.193, 8.823, 23.392], [5.052, 6.161, 24.51], [8.552, 4.68, 23.129], [7.413, 4.525, 14.38], [3.31, 10.249, 24.93], [8.556, 0.898, 24.518], [8.386, 7.257, 20.82], [5.052, 4.681, 23.134], [-0.194, 5.013, 24.939], [6.806, 8.819, 23.396], [3.445, 4.462, 19.489], [-0.197, 7.453, 24.864], [5.049, 7.408, 22.918], [3.362, 3.358, 21.296], [-0.314, 4.691, 19.604], [5.061, 9.937, 23.115], [1.556, 7.412, 22.914], [3.377, 0.786, 21.006], [3.356, 5.993, 21.005], [6.801, 2.195, 24.902], [-0.192, 10.25, 24.93], [-0.194, 2.194, 24.891], [8.327, 2.046, 20.871], [3.308, 8.82, 23.394], [6.801, 7.453, 24.873], [6.676, 4.866, 18.98], [2.967, 9.711, 17.491], [4.015, 2.226, 15.655], [6.747, 3.176, 21.42], [8.548, 7.409, 22.915], [6.81, 10.25, 24.935], [8.355, 3.563, 19.5], [5.143, 8.768, 19.442], [-0.054, 3.434, 21.248], [1.555, 6.161, 24.503], [8.361, 6.09, 19.036], [6.801, 3.566, 23.427], [6.778, 0.735, 20.62], [6.627, 10.042, 18.791], [8.553, 6.16, 24.505], [4.033, 4.146, 17.324], [6.838, 8.466, 21.313], [5.059, 0.898, 24.519], [1.56, 2.156, 22.939], [8.378, 7.475, 17.419], [8.556, 9.938, 23.113], [1.559, 0.899, 24.516], [3.237, 8.526, 21.216], [1.619, 2.013, 20.657], [3.38, 9.844, 19.546], [-0.165, 6.884, 18.089], [3.841, 0.868, 14.03], [6.512, 5.945, 15.206], [7.218, 3.166, 17.392], [3.435, 4.133, 15.541], [4.712, 5.505, 15.022], [6.668, 8.592, 17.252], [8.502, 8.742, 19.177], [5.312, 3.315, 19.351], [4.981, 5.933, 19.098], [9.898, 4.332, 17.337], [9.513, 4.735, 12.912], [1.642, 7.488, 16.416], [8.782, 9.253, 16.16], [8.279, 0.366, 11.207], [10.098, 10.058, 19.759], [1.581, 5.326, 19.293], [6.774, 5.948, 20.853], [9.971, 0.79, 21.126], [2.205, 10.586, 13.156], [6.733, 9.676, 15.45], [1.383, 10.653, 19.666], [9.31, 6.553, 15.742], [5.25, 2.204, 17.385], [0.669, 9.995, 15.148], [9.078, 2.563, 17.732], [0.351, 5.987, 16.569]]}, "run_times": ["melt and quench of 2 cells with the learned potential PET-MAD, 64 runs (170 atoms): 2,376 to 5,275 s each on 4 vCPUs (AMD EPYC, Intel Xeon).", "r²SCAN relaxation, 128 runs (170 atoms): 103 to 959 s each on 16 vCPUs (AMD EPYC, Intel Xeon).", "HSE06 single point, 4 runs (170 atoms): 453 to 756 s each on 16 vCPUs (AMD EPYC, Intel Xeon)."]}